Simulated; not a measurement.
{"formula": "K2SrPaS4", "space_group": "P2/m", "property": "relaxed structure and formation energy", "method": {"name": "r²SCAN+rVV10", "program": "dft", "known_error": "On compounds of Pa to Cm in our tests, with or without rVV10, it missed over 50 measured formation enthalpies by 0.07 to 0.08 eV per atom and 147 volumes by 2.2% on average. Its competing phases and elements may have used any of our builds. Put on one zero, their energies agreed within 0.13 meV per atom in nine of ten, but about one magnetic run in fifty ended in another state."}, "notes": ["A learned potential took the relaxation's first steps, and DFT finished it. No distortion of lower symmetry was looked for, except any that an order of spins or orbitals brings, so the crystal may be unstable against one.", "The values with spin–orbit coupling rest on a further run, with no atom moved and the spins started along c. All the others leave it out. With Pa to Cm we haven't tested the coupling's effect on the formation energy against measurement, and it can differ much between functionals and between programs.", "The hull is built from a list of measured and predicted phases of these elements, in the same method. Most of those were relaxed by a learned potential and then loosely by DFT, which in a few left the potential's cell as it was.", "In our tests the cohesive energies of Th to Cm missed by up to 1 eV per atom.", "A label such as K1 counts that element's sites, in the structure's order.", "Our list of phases has no other structure of this formula, so none was compared.", "Few compounds of Pa have been made, so a missing competing phase is likelier than usual.", "A partly filled 5f shell has several states in r²SCAN, and a calculation can end in one that is up to 0.1 eV per atom above the lowest, with another gap and another ranking of the magnetic orders.", "The moments on protactinium are the spins alone, without the orbital moment, which opposes the spin and is usually as large or larger. The real moments on protactinium, and their order, may be quite different, or they may vanish.", "Protactinium has no stable isotope, so this crystal is radioactive.", "With spin–orbit coupling a gap in r²SCAN+rVV10 is usually too narrow, so it needn't be nearer the real one than the gap without.", "r²SCAN+rVV10 can choose the wrong magnetic order, or give one to a crystal that really has none."], "caution": "Some of these results are doubtful; see the notes after them.", "structure": {"cell": {"a": 7.312, "b": 4.207, "c": 7.636, "beta": 108.35}, "sites": [["K", "1a", 0, 0, 0], ["K", "1e", 0.5, 0.5, 0], ["Sr", "1f", 0, 0.5, 0.5], ["Pa", "1g", 0.5, 0, 0.5], ["S", "2m", 0.2621, 0, 0.7105], ["S", "2n", 0.2824, 0.5, 0.2925]], "relaxed_in": "r²SCAN+rVV10", "before_relaxation": {"source": "a calculated one from the Alexandria database", "space_group": "P2/m", "cell": {"a": 7.376, "b": 4.208, "c": 7.752, "beta": 108.17}, "sites": [["K", "1a", 0, 0, 0], ["K", "1e", 0.5, 0.5, 0], ["Sr", "1f", 0, 0.5, 0.5], ["Pa", "1g", 0.5, 0, 0.5], ["S", "2m", 0.2637, 0, 0.707], ["S", "2n", 0.2848, 0.5, 0.2962]]}}, "values": {"formation_energy_eV_per_atom": -1.966, "energy_above_hull_meV_per_atom": 9, "cohesive_energy_eV_per_atom": 4.84, "band_gap_eV": 0.64, "gap_is_direct": false, "least_direct_gap_eV": 0.71, "density_g_per_cm3": 3.91, "volume_Å3_per_atom": 27.87, "magnetic_order": "ferromagnetic", "kind_of_order_is_decided_in_this_method": false, "net_moment_μB_per_formula_unit": 1.0, "formation_energy_with_spin_orbit_eV_per_atom": -1.964, "band_gap_with_spin_orbit_eV": 0.49, "dimensions_of_bonding": 3, "is_polar": false, "nearest_neighbours_Å": {"Pa–S": 2.71, "Sr–S": 2.96, "K–S": 3.12}, "neighbours": {"K1": "6 S (4 at 3.28 and 2 at 3.35 Å) [KS₆ octahedron, angles 80 to 100°]", "K2": "6 S (2 at 3.12 and 4 at 3.15 Å) [KS₆ octahedron, angles 78 to 102°]", "Sr": "6 S (4 at 2.96 and 2 at 2.97 Å) [SrS₆ octahedron, angles 81 to 99°]", "Pa": "6 S (2 at 2.71 and 4 at 2.81 Å) [PaS₆ octahedron, angles 83 to 97°]", "S1": "1 Pa at 2.71 Å, 2 Sr at 2.96 Å and 3 K (2 at 3.15 and 1 at 3.35 Å)", "S2": "2 Pa at 2.81 Å, 1 Sr at 2.97 Å and 3 K (1 at 3.12 and 2 at 3.28 Å)"}, "lowest_mixture_of_other_formulas": [{"formula": "K2PaS3", "space_group": "C2/m", "share_of_atoms": 0.75, "formation_energy_eV_per_atom": -1.804, "structure_is_from": "Alexandria"}, {"formula": "SrS", "space_group": "Fm-3m", "share_of_atoms": 0.25, "formation_energy_eV_per_atom": -2.489, "structure_is_from": "the Materials Project"}], "energy_above_that_mixture_meV_per_atom": 9}, "notes_on_the_results": {"notes": ["Another state ties with parallel spins, which are shown by convention.", "Through its 6 S, Sr shares edges with 2 Sr and 4 Pa. Through its 6 S, Pa shares edges with 4 Sr and 2 Pa. That count leaves out K.", "The formation energy is relative to bcc K, fcc Sr (ferromagnetic in r²SCAN+rVV10, unlike the real metal; the moments lower that metal by about 8 meV per Sr atom), tetragonal Pa and orthorhombic S₈.", "The magnetic order is undecided, since the lowest states are too close to rank with confidence.", "The magnetic order is in doubt, since the runs that ranked the orders may have filled the orbitals differently.", "The band gap is indirect, from the zone-boundary point k = (0.5, 0.5, −0.5) to Γ. Both edges of the gap belong to the majority spin. The least direct gap within one spin lies at a point near k = (0.49, 0.36, −0.48). r²SCAN puts the filled 5f levels of protactinium too high and the empty ones too low, so the real gap may be much wider than r²SCAN's. Here k is in the reciprocal axes of the conventional cell.", "Spin–orbit coupling changes the gap by at most a third, and on average narrows the direct gaps by under a third of the least one, so the bands are taken not to be inverted by it."]}, "run_times": {"relaxation_and_ground_state": ["The learned potential PET-MAD, first guess at the structure, which DFT may not use (8 atoms): 12 s on 4 vCPUs (AMD EPYC).", "r²SCAN+rVV10 single point, 5 runs (8 atoms): from 14 s (80 k-points, light settings) to 25 s (96 k-points, spin-polarised, light settings) on 4 vCPUs (Intel Xeon), summing to 97 s.", "r²SCAN+rVV10 relaxation, 3 runs (spin-polarised): from 91 s to 3.5 min (both of those: 16 atoms, 40 k-points, 4 steps) on 16 vCPUs (Intel Xeon), summing to 6.8 min.", "r²SCAN+rVV10 single point, 12 runs (spin-polarised): from 16 s (16 atoms, 48 k-points, light settings) to 2.3 min (16 atoms, 90 k-points) on 16 vCPUs (Intel Xeon), summing to 8.2 min.", "r²SCAN+rVV10 single point with band energies, 2 runs (8 atoms, 168 k-points, spin-polarised): 39 s (bands at 44 k-points) and 47 s (bands at 181 k-points) on 16 vCPUs (Intel Xeon).", "r²SCAN+rVV10 single point with band energies (8 atoms, 54 k-points, bands at 18 k-points, spin-polarised): 72 s on 4 vCPUs (Intel Xeon).", "r²SCAN+rVV10+SOC single point with band energies, 2 runs (8 atoms, 54 k-points): 92 s (bands at 18 k-points) and 3.8 min (with a search for the band edges over many further k-points) on 16 vCPUs (Intel Xeon).", "Together these used 6.0 vCPU-hours."]}}